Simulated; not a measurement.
{"formula": "Ba2FeWO6", "space_group": "Immm", "property": "surface energy and band edges", "of": {"face": "(1 1 2)", "termination": "2 O, with Ba2FeWO2 at 1.36 Å beneath it as cut"}, "method": {"name": "r²SCAN+U (U = 2.5 eV on Fe and 3 eV on W) on a slab", "program": "dft"}, "notes": ["Those differ slightly, which adds to the error of any difference between the runs, and can by itself fail a check.", "The cut parts a slightly buckled plane of atoms, and a face that ends in the whole plane can have very different values.", "The cut breaks 25.5 Ba–O (2.86 to 2.90 Å) and 8.5 Fe–O (2.13 to 2.20 Å) bonds per nm², for the two new faces together.", "In the slab, the orbitals that have a U started from the crystal's own filling. The free atoms were slightly shaken. The outer ions' other fillings weren't searched, and one may lie lower.", "The slab is bare and stoichiometric. A learned potential (PET-OMat) chose its cut and starting positions, from which r²SCAN+U relaxed it.", "The values leave out spin–orbit coupling.", "The remaining notes are on the crystal's structure and ground state.", "In our tests on oxides, the gap in r²SCAN with a U missed measured ones by 0.5 eV on average, and was about as often too wide as too narrow.", "r²SCAN+U can choose the wrong magnetic order, or give one to a crystal that really has none.", "With a U, an order of the d orbitals can distort a crystal far more than it really does."], "caution": "Some of these results are doubtful; see the notes after them.", "values": {"surface_energy_J_per_m2": null, "ionisation_energy_eV": null, "electron_affinity_eV": null}, "structure": {"cell": {"a": 5.702, "b": 5.781, "c": 8.25}, "sites": [["Ba", "4i", 0, 0, 0.248], ["Fe", "2b", 0, 0.5, 0.5], ["W", "2d", 0.5, 0, 0.5], ["O", "4j", 0.5, 0, 0.2664], ["O", "8n", 0.2391, 0.2638, 0]], "relaxed_in": "r²SCAN+U (U = 2.5 eV on Fe and 3 eV on W)", "starting_structure": "a measured one from the Crystallography Open Database", "slab": {"atoms": 80, "thickness_A": 11.6, "surface_cell": {"a": 9.93, "b": 10.02, "gamma": 71.0}}}, "ground_state": {"method": "r²SCAN+U", "program": "dft", "energy_above_hull_meV_per_atom": 0, "magnetic_order": "antiferromagnetic"}, "notes_on_the_results": {"notes": ["The slab, or the cell that it's set against, may not have kept the crystal's state of spins and orbitals. So its figures are unreliable, and none is given as a value.", "The remaining notes are on the crystal's structure and ground state.", "The crystal's structure is within 0.1 Å of space group Fm-3m.", "The crystal's relaxation began in space group Fm-3m with 10 atoms in the primitive cell, and didn't keep that symmetry.", "The lowest calculated mixture of competing phases rests on the fitted energy of Fe, with which that metal's compounds are usually off by 0.1 eV for each of its atoms, and seldom by over 0.3. Alloys and other metal-rich compounds of Fe are left out in r²SCAN+U, and one of them might lower the mixture."], "on_the_method": {"known_error": "None applies, since it gives no value."}}, "run_times": {"this_property": ["The learned potential PET-OMat, first guess at the structure, which DFT may not use (20 atoms): 8 s on 4 vCPUs (AMD EPYC).", "The learned potential PET-OMat, screening and relaxations of candidate slabs, 4 runs: from 61 s (at most 96 atoms, 1 face) to 8.1 min (at most 200 atoms, 2 faces) on 16 vCPUs, summing to 15 min.", "r²SCAN+U relaxation in a fixed cell, 5 runs (spin-polarised): from 69 s (20 atoms, 54 k-points, 7 steps) to 9.2 min (80 atoms, 6 k-points, cell with vacuum, 8 steps) on 16 vCPUs (AMD EPYC), summing to 19 min.", "r²SCAN+U single point, 6 runs (spin-polarised): from 13 s (20 atoms, 54 k-points) to 2.6 min (80 atoms, 8 k-points, cell with vacuum) on 16 vCPUs (AMD EPYC), summing to 8.2 min.", "r²SCAN+U relaxation in a fixed cell, with its SCF unconverged (60 atoms, 6 k-points, spin-polarised, cell with vacuum): 12 min on 16 vCPUs (AMD EPYC).", "r²SCAN+U relaxation in a fixed cell (60 atoms, 6 k-points, spin-polarised, cell with vacuum, 8 steps): 38 min on 32 vCPUs (AMD EPYC).", "r²SCAN+U single point with band energies (20 atoms, 24 k-points, bands at 1 k-point, spin-polarised): 20 s on 4 vCPUs (AMD EPYC).", "HSE06 single point with band energies (20 atoms, 24 k-points, bands at 1 k-point, spin-polarised): 76 s on 16 vCPUs (AMD EPYC).", "PBEsol+U single point, 2 runs (20 atoms, 15 k-points, spin-polarised): 11 to 13 s each on 4 vCPUs (AMD EPYC).", "PBEsol+U search for the lowest filling of the orbitals (20 atoms, 15 k-points, spin-polarised, light settings): 42 s on 4 vCPUs (AMD EPYC).", "HSE06 single point with band energies (20 atoms, 24 k-points, bands at 1 k-point, spin-polarised): 3.4 min on 16 vCPUs (AMD EPYC).", "Together these used 36 vCPU-hours.", "These runs were for 3 cuts of its faces together."]}}